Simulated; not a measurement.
{"formula": "Sc2AsSe", "space_group": "P6_3/mmc", "property": "plasma frequency and Fermi velocity", "method": {"name": "r²SCAN", "program": "The DFT code and BoltzTraP2 26.3.1", "known_error": "In our tests on 28 metals, its plasma frequencies missed the measured ones by 13% in the median and were mostly too high, most of all in the magnets Fe and FeSn, at 1.7 and 2.6 times the measured."}, "notes": ["BoltzTraP2 interpolated the bands from 244 irreducible k-points. The sums over the Fermi surface are at 300 K, without spin–orbit coupling. The plasma frequency is Drude's, unscreened. All electrons are taken to have one mean free path λ, which isn't calculated. Correlations that make electrons heavier are left out."], "values": {"plasma_frequency_eV": 3.59, "rms_fermi_velocity_1e5_m_per_s": 4.35, "resistivity_times_mean_free_path_1e-16_ohm_m2": 17.5, "lowest_plasma_frequency_eV": 1.91, "highest_plasma_frequency_eV": 4.19, "resistivity_times_mean_free_path_along_best_axis_1e-16_ohm_m2": 13.3, "resistivity_times_mean_free_path_along_worst_axis_1e-16_ohm_m2": 47.9}, "structure": {"cell": {"a": 3.843, "c": 12.899}, "sites": [["Sc", "4f", "1/3", "2/3", 0.6156], ["As", "2a", 0, 0, 0], ["Se", "2c", "1/3", "2/3", 0.25]], "relaxed_in": "r²SCAN", "starting_structure": "a calculated one from the Alexandria database"}, "ground_state": {"method": "r²SCAN", "program": "dft", "energy_above_hull_meV_per_atom": 0, "magnetic_order": "none"}, "notes_on_the_results": {"notes": ["The plasma frequency is 4.19 eV in the ab plane and 1.91 along c, with a root mean square of 3.59.", "The resistivity times λ is 13.3 × 10⁻¹⁶ Ω m² in the ab plane and 47.9 along c, with a harmonic mean of 17.5."]}, "run_times": {"this_property": ["r²SCAN single point with band energies, 2 runs (8 atoms, 300 k-points): 11 s (bands at 57 k-points) and 14 s (bands at 99 k-points) on 4 vCPUs (AMD EPYC).", "r²SCAN single point with band energies, 3 runs (8 atoms, 300 k-points): from 8 s to 13 s (both of those: bands at 320 k-points) on 16 vCPUs, summing to 30 s.", "BoltzTraP2, band interpolation and Boltzmann transport, 3 runs (8 atoms, 3 bands): from 3 s (57 irreducible k-points) to 4 s (244 irreducible k-points) on 4 vCPUs (AMD EPYC), summing to 11 s.", "Together these used 10 vCPU-minutes."]}}